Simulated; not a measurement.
{"formula": "Pa2S3", "space_group": "Pnma", "property": "altermagnetism and spin splitting", "method": {"name": "r²SCAN", "program": "dft", "known_error": "Its classing of a given order agreed with a second analysis for all 137 antiferromagnets in our tests, so it is as sure as the calculated order and structure."}, "notes": ["The values leave out spin–orbit coupling.", "The remaining notes are on the crystal's structure and ground state.", "Few compounds of Pa have been made, so a missing competing phase is likelier than usual.", "A partly filled 5f shell has several states in r²SCAN, and a calculation can end in one that is up to 0.1 eV per atom above the lowest, with another gap and another ranking of the magnetic orders.", "The moments on protactinium are the spins alone, without the orbital moment, which opposes the spin and is usually as large or larger. The real moments on protactinium, and their order, may be quite different, or they may vanish.", "r²SCAN puts the filled 5f levels of protactinium too high and the empty ones too low, which can close a gap.", "r²SCAN can give a metal moments that are too large, or that the real one lacks, and can choose the wrong order."], "caution": "The crystal's structure or ground state is in some doubt; see the notes after the results.", "structure": {"cell": {"a": 10.697, "b": 3.787, "c": 10.656}, "sites": [["Pa", "4c", 0.0159, 0.25, 0.1838], ["Pa", "4c", 0.1966, 0.25, 0.5094], ["S", "4c", 0.1229, 0.25, 0.9453], ["S", "4c", 0.2773, 0.25, 0.2074], ["S", "4c", 0.4493, 0.25, 0.8753]], "relaxed_in": "r²SCAN", "starting_structure": "a guess, made by putting other elements into another crystal's structure, and relaxing or resizing it with learned potentials"}, "values": {"is_altermagnet": false, "largest_spin_moment_within_a_sphere_μB": 0.96, "best_other_order_less_best_altermagnet_meV_per_magnetic_atom": -7.2}, "ground_state": {"method": "r²SCAN", "program": "dft", "energy_above_hull_meV_per_atom": 0, "magnetic_order": "antiferromagnetic"}, "notes_on_the_results": {"notes": ["In the calculated order, spins are parallel out to 3.79 Å, and opposed in all of the Pa1–Pa2 pairs at 3.97 Å and in all at 3.99 Å. An element's sites are numbered as they come in the structure. The real crystal's pattern can be another.", "It isn't an altermagnet, since an inversion takes one spin's atoms to the other's, which makes the two spins' bands the same at every k-point. Of the orders that were searched, the best altermagnet lies 7.2 meV per Pa higher. That compares the best order of each sort on the structure and k-points of the search's rougher runs, and so leaves out what each gains by relaxing.", "The remaining notes are on the crystal's structure and ground state.", "Spin–orbit coupling takes the ground state's density of states at the Fermi level from 0.52 to 0.87 per eV per atom. So large a change may come from a sharp peak, and is then unreliable."]}}